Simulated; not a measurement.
{"formula": "Mg8Ir2Bi", "space_group": "Cm", "property": "orbital make-up of the electronic states", "method": {"name": "r²SCAN, with Löwdin's projections of the states", "program": "our DFT code", "known_error": "In our tests on 61 crystals, our DFT code and VASP agreed within 0.05 eV on a centre and 1 point on a share nine times in ten, but another choice of orbitals often changes a share by 10 to 60% of itself, and typically moves a centre by 0.1 eV, or by 0.3 for an early metal's d and 0.7 for a metal's p."}, "notes": ["Our DFT code projects the states on free atoms' orbitals, made orthogonal by Löwdin's method, and our own script averages over energy, so counts and shares are approximate.", "A shell's centre is the mean energy of the middle 80% of its filled states, over all its element's atoms, and its marks are the means around their 10% and 90% points. Its count includes its share of the bonds, so a formally empty shell has one too.", "Energies are from the Fermi level, and states are counted down to −12 eV, or −17 for Bi 6s and Bi 6p. A shell may have gaps between its marks, so its centre is a mean and needn't be a level. Weight in a distant band can pull a mark far out, and the centre too.", "Densities of states are of both spins, and are converged to about 5%, except beside narrow peaks and in dips. Those at the Fermi level are averaged over about 0.1 eV, so beside a steep edge they take in its tail.", "These states are calculated without spin–orbit coupling, which would split Bi 6p and Ir 5d."], "caution": "Some of these results are doubtful; see the notes after them.", "values": {"filled_shells": {"Ir 5d": {"electrons_per_atom": 8.8, "centre_eV": -2.08, "lower_mark_eV": -3.1, "upper_mark_eV": -1.2}, "Bi 6s": {"electrons_per_atom": 1.9, "centre_eV": -11.73, "lower_mark_eV": -12.1, "upper_mark_eV": -7.1}, "Bi 6p": {"electrons_per_atom": 4.8, "centre_eV": -3.36, "lower_mark_eV": -5.4, "upper_mark_eV": -1.1}}, "states_at_the_fermi_level_per_eV_per_atom": 0.32, "mean_states_per_eV_per_atom_in_ranges_from_the_fermi_level": {"−1.5 to 0 eV": 0.41, "−0.3 to 0 eV": 0.31, "0 to 0.3 eV": 0.32, "0 to 1.5 eV": 0.31}, "shares_at_the_fermi_level_percent": {"Ir 5d": 20, "Bi 6p": 9, "Bi 6s": 1, "the rest": 71}, "states_at_the_fermi_level_per_eV_per_atom_of_its_element": {"Ir 5d": 0.35, "Bi 6s": 0.024, "Bi 6p": 0.3}}, "structure": {"cell": {"a": 8.054, "b": 14.192, "c": 4.568, "beta": 123.46}, "sites": [["Mg", "2a", 0, 0, 0], ["Mg", "2a", 0.2637, 0, 0.7198], ["Mg", "4b", 0.0843, 0.3708, 0.6167], ["Mg", "4b", 0.381, 0.2081, 0.9224], ["Mg", "4b", 0.4484, 0.3301, 0.4886], ["Ir", "4b", 0.189, 0.1658, 0.2359], ["Bi", "2a", 0.6887, 0, 0.2188]], "relaxed_in": "r²SCAN", "starting_structure": "a calculated one from the Alexandria database"}, "ground_state": {"method": "r²SCAN", "program": "our DFT code", "energy_above_hull_meV_per_atom": 106, "magnetic_order": "none"}, "notes_on_the_results": {"notes": ["Within 1.5 eV of the Fermi level the density of states, per eV and atom and averaged over about 0.1 eV, is highest (0.71) at the lower end of that range. Within 1.5 eV of the Fermi level it is lowest (0.19) at the upper end of that range.", "The rest of the states lies in shells that aren't named, such as most elements' outer s, or in no orbital, as between the atoms. At the Fermi level it is so large that the named shells are a poor description. Most metals' empty p shells aren't projected on, so their neighbours' counts and shares take in part of that weight."]}, "run_times": {"this_property": ["Our DFT code, r²SCAN single point with density of states (11 atoms, 8×8×8 k-mesh, 15×15×15 k-mesh for the density of states): 95 s on 16 vCPUs (AMD EPYC)."]}}